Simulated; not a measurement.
{"formula": "C4H2O3", "space_group": "P2_12_12_1", "property": "relaxed structure and formation energy", "method": {"name": "r²SCAN+rVV10", "program": "dft", "known_error": "On molecular and organic crystals with hydrogen in our tests, none with a Hubbard U, it put 14 formation energies 0.1 eV per atom below their measured enthalpies, and made volumes 5% too small, on average."}, "notes": ["The hull is built from a list of measured and predicted phases of these elements, in the same method. Most of those were relaxed by a learned potential and then loosely by DFT, which in a few left the potential's cell as it was.", "The formation energy leaves out zero-point energy, which matters with so much hydrogen.", "The cohesive energy is relative to free atoms, and not to free molecules.", "An organic compound can lie far above the hull and still keep, since its bonds change only over high barriers.", "The groups are judged by their atoms' distances, and leave out bonds to metals.", "A label such as C1 counts that element's sites, in the structure's order.", "The formation energy is relative to graphite, H₂ molecules and O₂ molecules.", "Our list of phases has no other structure of this formula, so none was compared.", "In a crystal of molecules, the gap in r²SCAN+rVV10 was typically 35 to 45% narrower than by G₀W₀ in our tests."], "values": {"formation_energy_eV_per_atom": -0.533, "energy_above_hull_meV_per_atom": 284, "cohesive_energy_eV_per_atom": 5.43, "band_gap_eV": 3.03, "gap_is_direct": false, "least_direct_gap_eV": 3.07, "density_g_per_cm3": 1.67, "volume_Å3_per_atom": 10.82, "magnetic_order": "none", "covalent_groups_of_non_metals_per_formula_unit": {"C4H2O3": 1}, "dimensions_of_bonding": 0, "is_polar": false, "nearest_neighbours_Å": {"C–H": 1.08, "C–O": 1.2}, "neighbours": {"C1 and C3": "2 O (1 at 1.20 and 1 at 1.39 Å) and 1 C at 1.47 to 1.48 Å", "C2 and C4": "1 H at 1.08 Å and 2 C at 1.33 to 1.48 Å (C–C–C 108°)", "H1 and H2": "1 C at 1.08 Å", "O1": "2 C at 1.39 Å (107° apart)", "O2 and O3": "1 C at 1.20 Å"}, "lowest_mixture_of_other_formulas": [{"formula": "CO2", "space_group": "Pa-3", "share_of_atoms": 0.333, "formation_energy_eV_per_atom": -1.384, "structure_is_from": "the Materials Project"}, {"formula": "H2O", "space_group": "R-3", "share_of_atoms": 0.333, "formation_energy_eV_per_atom": -1.067, "structure_is_from": "the Materials Project"}, {"formula": "C", "share_of_atoms": 0.333}], "energy_above_that_mixture_meV_per_atom": 284}, "measured": ["Measured at 130 K: a = 5.332 Å, b = 7.032 Å and c = 11.020 Å (Lutz, Acta Crystallographica E, 2001; COD 2200807). The relaxed volume is 5.7% smaller. In the measured cell, the relaxed fractional coordinates put every atom but H within 0.06 Å of its measured place, and every H within 0.25 Å. A measured place of H is often rough, above all where it was found with X-rays, which hardly see H and put it too near the atom that it is bonded to.", "Measured: volume 11.48 Å³/atom (130 K, diffraction)."], "structure": {"cell": {"a": 5.231, "b": 6.825, "c": 10.91}, "sites": [["C", "4a", 0.0573, 0.0499, 0.4762], ["C", "4a", 0.1222, 0.9403, 0.8359], ["C", "4a", 0.162, 0.1822, 0.2952], ["C", "4a", 0.1841, 0.019, 0.9436], ["H", "4a", 0.0491, 0.4562, 0.7179], ["H", "4a", 0.076, 0.1161, 1.0019], ["O", "4a", 0.0269, 0.6755, 0.1154], ["O", "4a", 0.0751, 0.514, 0.937], ["O", "4a", 0.1332, 0.2759, 0.2034]], "relaxed_in": "r²SCAN+rVV10", "before_relaxation": {"source": "a measured one from the Crystallography Open Database", "space_group": "P2_12_12_1", "cell": {"a": 5.332, "b": 7.032, "c": 11.02}, "sites": [["C", "4a", 0.0545, 0.0503, 0.4726], ["C", "4a", 0.1285, 0.9389, 0.8345], ["C", "4a", 0.1604, 0.182, 0.2948], ["C", "4a", 0.1909, 0.0172, 0.9403], ["H", "4a", 0.026, 0.441, 0.7025], ["H", "4a", 0.096, 0.094, 0.9871], ["O", "4a", 0.0262, 0.6738, 0.1175], ["O", "4a", 0.0757, 0.5151, 0.9418], ["O", "4a", 0.1353, 0.2756, 0.2048]]}}, "notes_on_the_results": {"notes": ["DFT reaches this structure both by itself and after a learned potential has taken the relaxation's first steps. No distortion of lower symmetry was looked for, except any that an order of spins or orbitals brings, so the crystal may be unstable against one.", "Its volume ends 6% smaller than in the measured structure from which it began. The calculation leaves out thermal and zero-point expansion.", "The strongest bonds, judged by their lengths, form separate C₄H₂O₃ groups, and the shortest contact between those is H–O at 2.43 Å. Between atoms other than H it is C–O at 2.89 Å.", "The relaxed crystal is itself among the listed phases, and the Materials Project or the COD lists a sample in its space group.", "No moments survive from a start with parallel spins.", "The band gap is indirect, from Γ to a point near k = (0, 0.4, 0). The least direct gap lies at a point near k = (0.05, 0.27, 0). Here k is in the reciprocal axes of the conventional cell."]}, "run_times": {"relaxation_and_ground_state": ["The learned potential PET-MAD, first guess at the structure, which DFT may not use (36 atoms): 19 s on 4 vCPUs (AMD EPYC).", "r²SCAN+rVV10 single point, 2 runs (36 atoms, 24 k-points, spin-polarised): 21 to 22 s each on 16 vCPUs (AMD EPYC).", "r²SCAN+rVV10 relaxation, 4 runs (36 atoms): from 21 s (108 k-points, 2 steps) to 1.9 min (24 k-points, 17 steps) on 16 vCPUs, summing to 4.2 min.", "r²SCAN+rVV10 single point with band energies, 3 runs (36 atoms, 36 k-points): from 9 s (bands at 13 k-points) to 25 s (bands at 64 k-points) on 16 vCPUs, summing to 52 s.", "Together these used 94 vCPU-minutes."]}}